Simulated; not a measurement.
{"formula": "Cs3KRe2O8", "space_group": "C2/m", "property": "refractive index and optical absorption", "method": {"name": "r²SCAN by independent particles, moved to HSE06's gap, without excitons, local fields, phonons or spin–orbit coupling", "program": "dft", "known_error": "We have no test on magnets, and in our tests on 54 other crystals with direct gaps over 1.2 eV, it missed the refractive index measured below the gap by 3% on average."}, "notes": ["Spin–orbit coupling, which is left out, may change the gap and this spectrum.", "The onsets share the error of HSE06's gap. We have no test on such magnets, and in our tests on 44 magnetic insulators of 3d metals HSE06 missed the measured gap by 0.7 eV on average.", "Coordinates of k are in the reciprocal axes of the conventional cell.", "The remaining notes are on the crystal's structure and ground state.", "r²SCAN can choose the wrong magnetic order, or give one to a crystal that really has none."], "caution": "Some of these results are doubtful; see the notes after them.", "structure": {"cell": {"a": 11.196, "b": 6.492, "c": 8.422, "beta": 92.39}, "sites": [["Cs", "2a", 0, 0, 0], ["Cs", "4i", 0.336, 0, 0.6666], ["K", "2c", 0, 0, 0.5], ["Re", "4i", 0.3322, 0, 0.2171], ["O", "4i", 0.191, 0, 0.3098], ["O", "4i", 0.3489, 0, 0.01], ["O", "8j", 0.1046, 0.2617, 0.715]], "relaxed_in": "r²SCAN", "starting_structure": "a calculated one from the Alexandria database"}, "values": {"refractive_index_at_long_wavelengths": 1.78, "electronic_permittivity": 3.18, "refractive_index_at_589_nm": 1.85, "refractive_index_at_589_nm_by_polarisation": {"at 41° from a": 1.8, "along b": 1.84, "at 38° from c": 1.92}, "birefringence_at_long_wavelengths": 0.091, "birefringence_at_589_nm": 0.125, "abbe_number": null, "onset_of_direct_absorption_at_1_per_μm_eV": 2.25, "onset_above_band_gap_eV": 0.02, "onset_of_direct_absorption_at_10_per_μm_eV": 4.62, "direct_absorption_at_589_nm_per_μm": 0, "efficiency_of_an_ideal_solar_cell_0.5_μm_thick_by_direct_absorption_percent": 9.6}, "ground_state": {"method": "r²SCAN", "program": "dft", "energy_above_hull_meV_per_atom": 27, "magnetic_order": "antiferromagnetic"}, "notes_on_the_results": {"notes": ["Every transition is moved up by 1.16 eV, which makes the least direct gap 2.25 eV, as in HSE06. That is also its band gap, to within 0.02 eV.", "The transition across r²SCAN's least direct gap, at the zone-boundary point k = (0.5, 0.5, 0), is forbidden or nearly so: its Kane energy 2|p|²/m is under 0.01 eV. No transition at that point up to 3.0 eV higher has a mean Kane energy of 1 eV.", "Some polarisation reaches 1 per μm at 2.25 eV, and at 2.54 eV all of them do, a spread of 0.29 eV. The first polarisation lies at 5° from a and the last at 43° from a, 48° apart. In between, the strongest absorption falls back to 0.69 per μm, at 2.49 eV.", "Up to 9 eV, the mean ε₂, smoothed by 0.1 eV, has 6 peaks, of which the lowest in energy and the most prominent are 0.60 at 2.6 eV, 5.4 at 6.3 eV, 2.9 at 7.1 eV and 2.1 at 8.1 eV.", "The mean index rises by 0.2018 from 656 to 486 nm, for an Abbe number of 4.2, which doesn't count, since the crystal absorbs at or near those wavelengths.", "Sunlight (AM1.5G) offers 10.0 mA/cm² above the band gap of 2.24 eV, of which a film 500 nm thick on a mirror, with no reflection at its front, absorbs 5.4. With only the radiative loss of a perfect absorber with that gap, a film's efficiency would be 9.6%. That is as uncertain as the absorption near the edge.", "The shift exceeds the gap that it corrects, so the strength of the absorption near the edge is uncertain. Where that absorption is strong, the index is uncertain too, even at long wavelengths. In a magnet one shift for all transitions is crude, and those within an ion's own shell, which colour many such crystals, are missing. If p, d or f levels of Re form a band edge, spin–orbit coupling mixes them, which can brighten a weak or forbidden transition, though not one that parity forbids, and can shrink the spread between polarisations.", "The remaining notes are on the crystal's structure and ground state.", "The crystal's relaxation began in space group P-3m1 with 14 atoms in the primitive cell, and didn't keep that symmetry.", "Where a spin is spread over several atoms, as here, the gap in r²SCAN was typically about half of HSE06's in our tests."]}, "run_times": {"this_property": ["HSE06 single point with band energies (14 atoms, 30 k-points, bands at 5 k-points, spin-polarised): 36 s on 16 vCPUs (Intel Xeon).", "r²SCAN single point with independent-particle optics (14 atoms, 144 k-points, 72-point k-mesh for the optics, 125 bands, k·p interpolation between the k-points, spin-polarised): 29 s on 16 vCPUs (AMD EPYC).", "r²SCAN single point with independent-particle optics (14 atoms, 144 k-points, 1 k-point for the optics, 31 empty bands, spin-polarised): 24 s on 16 vCPUs (AMD EPYC).", "Together these used 24 vCPU-minutes."]}}